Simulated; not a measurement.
{"formula": "Ca2Ge2Si", "space_group": "C2/m", "property": "electric field gradients and quadrupole couplings", "method": {"name": "r²SCAN", "program": "dft", "known_error": "In our tests on 74 crystals, 83 quadrupole couplings of various elements lay typically 10% from the measured ones, and within 25% four times in five, though small ones can be far off."}, "notes": ["The gradients are for atoms at rest. Vzz is the tensor's principal value of largest size. A coupling is the size of eQVzz/h, for the isotope's tabulated quadrupole moment Q (Stone, IAEA, INDC(NDS)-0833, 2021). A site's number counts its element's sites in the structure's order."], "caution": "Some of these results are doubtful; see the notes after them.", "values": {"sites": {"Ca1": {"Vzz_1e21_V_per_m2": 1.55, "asymmetry": 0.15, "Vzz_axis": "at 64° to its shortest bond (to Si)", "isotope": "43Ca", "quadrupole_coupling_size_MHz": 1.53, "highest_NQR_line_MHz": 0.326}, "Ca2": {"Vzz_1e21_V_per_m2": 0.96, "asymmetry": 0.58, "Vzz_axis": "along b", "isotope": "43Ca", "quadrupole_coupling_size_MHz": 0.949, "highest_NQR_line_MHz": 0.196}, "Ge1": {"Vzz_1e21_V_per_m2": 6.17, "asymmetry": 0.99, "isotope": "73Ge", "quadrupole_coupling_size_MHz": 29.3, "highest_NQR_line_MHz": 4.47}, "Ge2": {"Vzz_1e21_V_per_m2": -11.9, "asymmetry": 0.75, "isotope": "73Ge", "quadrupole_coupling_size_MHz": 56.3, "highest_NQR_line_MHz": 8.94}, "Si": {"Vzz_1e21_V_per_m2": -3.03, "asymmetry": 0.65}}}, "structure": {"cell": {"a": 11.423, "b": 4.319, "c": 10.253, "beta": 115.07}, "sites": [["Ca", "4i", 0.1053, 0, 0.4079], ["Ca", "4i", 0.2776, 0, 0.8401], ["Ge", "4i", 0.0723, 0, 0.9386], ["Ge", "4i", 0.3898, 0, 0.3839], ["Si", "4i", 0.4732, 0, 0.2002]], "relaxed_in": "r²SCAN", "starting_structure": "a calculated one from the Alexandria database"}, "ground_state": {"method": "r²SCAN", "program": "dft", "energy_above_hull_meV_per_atom": 70, "magnetic_order": "none"}, "notes_on_the_results": {"notes": ["At Ge1, Ge2 and Si, a coarser mesh of k-points may change the gradient by up to a quarter, or by 0.04 × 10²¹ V/m² where it is small.", "Where the asymmetry is near 1, Vzz's sign and axis say little."]}, "run_times": {"this_property": ["r²SCAN single point with electric field gradients, 2 runs (10 atoms): 21 s (972 k-points) and 31 s (1,680 k-points) on 16 vCPUs (AMD EPYC)."]}}